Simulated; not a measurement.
{"title": "Ti dissolved in NbSi₂", "series": ["Guests in NbSi₂, between the sites", "Guests in NbSi₂, on the Nb site", "Guests in NbSi₂, on the Si site", "Ti in silicides, between the sites", "Ti in silicides, on a metal's site", "Ti in silicides, on a non-metal's site"], "method": "Plane-wave PAW DFT in our DFT code, in a neutral periodic cell of the ideal crystal, of fixed size, at 0 K, with no zero-point energy or spin–orbit coupling. The learned potential PET-OMat-S 1.0 proposed starting structures, and gives none of the values. r²SCAN relaxed them with quicker settings: a 2×2×2 k-mesh, a smearing of 0.2 eV, coarser grids, larger cores for a host's late metals, and plane waves that fade out around 390 eV. r²SCAN's energies are single points at those structures, on a 5×5×5 mesh (interpolated from a coarser one) with that cutoff at 390 eV and a search for lower electronic and magnetic states, and are extrapolated from a smearing of 0.1 eV to none. PBEsol, RPBE and optB86b-vdW gave single points on the coarse mesh, with spin only where r²SCAN has moments and with those structures stretched to each one's own lattice, and take r²SCAN's correction for the mesh.", "definitions": "A solution energy is that of putting one guest atom in the crystal, and is positive where that costs energy. The guest comes from hexagonal close-packed Ti. A removed host atom goes to a reservoir at either of two limits. Each is where the host meets that pure element (body-centred cubic Nb; diamond-cubic Si) or, if that comes first, where the other element's vacancies cost nothing. Each method has its own limits, which are named as in r²SCAN. These are outer bounds, which ignore antisites, the host's other compounds and any that the guest would form. A relaxation volume is by how much the defect would swell the crystal at a fixed shape (which the bulk modulus also assumes), from the cell's pressure. The strain energy is roughly what that swelling would take off the solution energy, and hasn't been taken off. A route's highest saddle includes the making of any vacancy, and so is its activation energy in equilibrium, along its easiest direction. Routes and sites that aren't listed aren't compared, and may be lower.", "known_errors": "These solution energies haven't been checked against measurements. Interstitials' barriers in compounds haven't been checked against measurements. In compounds, activation energies were on average 51% off the measured ones, and 9 of 10 were too high. That misses our mark for the values. In tests, a final mesh 1.6 times as dense moved 9 solution energies by 0.03 eV on average (0.9% of their size, and 0.06 eV at most). Cells of twice the size moved 15 solution energies by 0.05 eV on average (1.4% of their size, and 0.19 eV at most). VASP in our DFT code's place moved 9 solution energies by 0.01 eV on average (0.3% of their size, and 0.03 eV at most).", "doubts": ["Some of these results are doubtful; see the notes after them."], "host": {"name": "NbSi₂", "structure": "CrSi₂ type", "space_group": "P6_222 (180)", "r²SCAN lattice constants, Å": [4.795, 4.795, 6.582], "r²SCAN bulk modulus, GPa": 185, "supercell": "162 sites, at least 13.16 Å from their images", "formation energy, eV per atom": {"r²SCAN": -0.54, "PBEsol": -0.66, "RPBE": -0.53, "optB86b-vdW": -0.53}, "r²SCAN mean Bader charges, e": {"Nb": 0.9, "Si": -0.45}, "r²SCAN chemical potentials, in eV from the pure elements'": {"Nb-rich": {"Nb": 0.0, "Si": -0.8}, "Si-rich": {"Nb": -1.61, "Si": 0.0}}}, "sites": {"on the Nb site": {"solution energy, eV": {"against pure Nb": {"r²SCAN": -0.03, "PBEsol": -0.09, "RPBE": -0.03, "optB86b-vdW": -0.11}, "Nb-rich": {"r²SCAN": -0.03, "PBEsol": -0.09, "RPBE": -0.03, "optB86b-vdW": -0.11}, "Si-rich": {"r²SCAN": -1.64, "PBEsol": -2.07, "RPBE": -1.61, "optB86b-vdW": -1.71}}, "agreement": "r²SCAN, PBEsol, RPBE and optB86b-vdW put its value against pure Nb from -0.11 to -0.03 eV.", "in r²SCAN": {"guest's nearest atoms' distances, Å": {"Si": [2.58, 2.59, 2.59, 2.59, 2.71, 2.71, 2.71, 2.71, 2.83, 2.83], "Nb": [3.24, 3.24, 3.24, 3.25]}, "guest's Bader charge, e": 1.27, "guest's Bader volume, Å³": 9.7, "guest's moment, μB": 0.0, "relaxation volume, Å³": -1.6, "those distances in the perfect crystal, Å": {"Si": [2.61, 2.61, 2.61, 2.61, 2.74, 2.74, 2.74, 2.74, 2.84, 2.84], "Nb": [3.25, 3.25, 3.25, 3.25]}, "guest's distance from the site, Å": 0.0, "largest move of a host atom, Å": 0.03, "strain energy of the fixed cell, eV": 0.0, "atoms around the guest (x y z from it, Å)": "Si -1.23 -0.66 2.18; Si 1.23 0.66 2.18; Si 1.23 -0.66 -2.18; Si -1.23 0.66 -2.18; Si -2.37 1.30 0.00; Si 2.37 -1.30 0.00; Si -2.37 -1.30 0.00; Si 2.37 1.30 0.00; Si 0.00 2.83 0.00; Si 0.00 -2.83 0.00; Nb -1.19 2.07 2.19; Nb 1.19 -2.07 2.19; Nb -1.19 -2.07 -2.19; Nb 1.19 2.07 -2.19"}}, "on the Si site": {"solution energy, eV": {"against pure Si": {"r²SCAN": 0.94, "PBEsol": 1.2, "RPBE": 0.98, "optB86b-vdW": 0.95}, "Nb-rich": {"r²SCAN": 0.14, "PBEsol": 0.22, "RPBE": 0.19, "optB86b-vdW": 0.15}, "Si-rich": {"r²SCAN": 0.94, "PBEsol": 1.2, "RPBE": 0.98, "optB86b-vdW": 0.95}}, "agreement": "r²SCAN, PBEsol, RPBE and optB86b-vdW put its value against pure Si from 0.94 to 1.20 eV, a spread of 28% of r²SCAN's value.", "in r²SCAN": {"guest's nearest atoms' distances, Å": {"Si": [2.62, 2.62, 2.73, 2.75, 2.75, 3.17, 3.17, 3.23, 3.23], "Nb": [2.69, 2.69, 2.81, 2.81, 2.81]}, "guest's Bader charge, e": 1.17, "guest's Bader volume, Å³": 10.1, "guest's moment, μB": 0.0, "relaxation volume, Å³": 5.7, "those distances in the perfect crystal, Å": {"Si": [2.56, 2.56, 2.63, 2.84, 2.84, 3.16, 3.16], "Nb": [2.61, 2.61, 2.74, 2.74, 2.84]}, "guest's distance from the site, Å": 0.09, "largest move of a host atom, Å": 0.1, "strain energy of the fixed cell, eV": 0.01, "atoms around the guest (x y z from it, Å)": "Si -1.23 0.63 2.23; Si -0.07 -1.38 -2.23; Nb 1.21 -0.72 2.29; Nb -0.02 1.41 -2.29; Si -2.37 -1.37 0.00; Si 2.40 -1.34 0.01; Si 0.04 2.75 -0.01; Nb -0.02 -2.81 -0.03; Nb -2.44 1.39 0.03; Nb 2.44 1.41 0.00; Si -1.19 -1.98 2.16; Si -2.31 -0.04 -2.17; Si 2.38 -0.04 -2.18; Si 1.16 2.08 2.18"}}, "added, as an interstitial": {"solution energy, eV": {"r²SCAN": 3.75, "PBEsol": 3.87, "RPBE": 3.76, "optB86b-vdW": 3.68}, "agreement": "r²SCAN, PBEsol, RPBE and optB86b-vdW put it from 3.68 to 3.87 eV, a spread of 5% of r²SCAN's value.", "in r²SCAN": {"form": "The guest lies off the sites, 1.29 Å from the nearest. Empty or shared sites: Si (1.3 Å from the guest), Si (1.3 Å from the guest). An atom of Si (2.3 Å from the guest) lies off the sites, 2.28 Å from an atom of Si. An atom of Si (2.3 Å from the guest) lies off the sites, 2.28 Å from an atom of Si.", "guest's nearest atoms' distances, Å": {"Si": [2.33, 2.33, 2.69, 2.7, 2.72, 2.72], "Nb": [2.55, 2.55]}, "guest's Bader charge, e": 0.96, "guest's Bader volume, Å³": 10.1, "guest's moment, μB": 0.0, "relaxation volume, Å³": 20.2, "atoms around the guest (x y z from it, Å)": "Si 1.44 -0.73 1.68; Si -1.35 0.88 -1.68; Nb -1.92 1.24 1.13; Nb 2.03 -1.04 -1.13; Si -1.77 -1.70 1.11; Si -0.59 -2.38 -1.12; Si 1.78 1.72 -1.11; Si 0.60 2.41 1.11; Nb 0.68 -3.08 1.09; Nb -3.01 -0.95 -1.10; Nb 3.05 1.12 1.10; Nb -0.56 3.20 -1.10; Nb -0.54 -0.94 3.29; Nb -0.54 -0.94 -3.29", "strain energy of the fixed cell, eV": 0.1}}}, "compared": {"Nb-rich": {"lowest of these sites": {"r²SCAN": "Nb site", "PBEsol": "Nb site", "RPBE": "Nb site", "optB86b-vdW": "Nb site"}, "each route's highest saddle over the guest on its lowest site, eV": {"as an interstitial": {"r²SCAN": 4.34, "PBEsol": 4.46, "RPBE": 4.27, "optB86b-vdW": 4.29}, "by Nb vacancies": {"r²SCAN": 8.66, "PBEsol": 8.6, "RPBE": 8.06, "optB86b-vdW": 8.2}}, "lowest of these routes": {"r²SCAN": "as an interstitial", "PBEsol": "as an interstitial", "RPBE": "as an interstitial", "optB86b-vdW": "as an interstitial"}}, "Si-rich": {"lowest of these sites": {"r²SCAN": "Nb site", "PBEsol": "Nb site", "RPBE": "Nb site", "optB86b-vdW": "Nb site"}, "each route's highest saddle over the guest on its lowest site, eV": {"as an interstitial": {"r²SCAN": 5.95, "PBEsol": 6.43, "RPBE": 5.85, "optB86b-vdW": 5.88}, "by Nb vacancies": {"r²SCAN": 7.06, "PBEsol": 6.62, "RPBE": 6.48, "optB86b-vdW": 6.6}}, "lowest of these routes": {"r²SCAN": "as an interstitial", "PBEsol": "as an interstitial", "RPBE": "as an interstitial", "optB86b-vdW": "as an interstitial"}}}, "notes_on_the_results": {"doubts": ["The route by Nb vacancies has doubts, which its own record lists."]}, "run_times": ["r²SCAN relaxation of the perfect supercell, in our DFT code (162 atoms): 75 s on 16 vCPUs (AMD EPYC).", "r²SCAN single points at the full cutoff, on the fine mesh with a search for lower electronic states, and on the coarse mesh, in our DFT code, 9 runs (162 to 163 atoms): 33 to 41 s each on one H100.", "single points in PBEsol, RPBE, optB86b-vdW, in our DFT code, 4 runs (162 to 163 atoms): 15 to 39 s each on one H100.", "relaxations of a reference crystal or molecule in each functional, in our DFT code, 8 runs (1 to 9 atoms): 5 to 38 s each on 8 vCPUs (AMD EPYC).", "a search for single sites' forms with the learned potential PET-OMat-S 1.0, which only proposes structures, 2 runs (162 atoms): 106 to 133 s each on 4 vCPUs (AMD EPYC, Intel Xeon).", "r²SCAN relaxations of one site, in our DFT code, 2 runs (162 atoms): 372 to 922 s each on 8 vCPUs (AMD EPYC 9755, Intel Xeon Platinum 8375C).", "a search for forms and paths with the learned potential PET-OMat-S 1.0, which only proposes structures (163 atoms): 1,137 s on 8 vCPUs (AMD EPYC).", "a stretch of the search for the lowest path, which is many r²SCAN relaxations and elastic bands, in our DFT code (163 atoms): 623 s on one H100."]}